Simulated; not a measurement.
{"formula": "MnIr3", "space_group": "P6_3/mmc", "property": "Mössbauer parameters", "of": {"nucleus": "193Ir"}, "method": {"name": "r²SCAN", "program": "dft", "known_error": "These runs use the DFT code's usual PAW data, as the ground state did."}, "notes": ["The hyperfine field rests on the calculated magnetic order, leaves out its orbital and dipolar parts, which can be as large, and isn't given as a value. It has hardly been tested at this nucleus, and may be several times off.", "Spin–orbit coupling is left out, which can move the gradients at and beside Ir. In our tests it moved some heavy elements' by next to nothing, and Bi's in Bi₂Se₃ by over half.", "The gradients are those of the magnetic state, whose order, uneven filling of the orbitals or slight distortion can give a site a gradient or an asymmetry that the structure's symmetry forbids.", "A range runs over a site's atoms, which the magnetic state makes differ.", "The remaining notes are on the crystal's structure and ground state.", "r²SCAN can give a metal moments that are too large, or that the real one lacks, and can choose the wrong order."], "caution": "The crystal's structure or ground state is in some doubt; see the notes after the results.", "values": {"sites": {"Ir": {"isomer_shift_mm_per_s": {"from": 0.34, "to": 0.41}, "quadrupole_splitting_mm_per_s": {"from": -0.69, "to": 0.23}, "Vzz_1e21_V_per_m2": {"from": -4.3, "to": 1.45}, "asymmetry": {"from": 0.33, "to": 0.46}, "Vzz_axis": "at right angles to c", "contact_hyperfine_field_T": null}}}, "structure": {"cell": {"a": 5.441, "c": 4.333}, "sites": [["Mn", "2c", "1/3", "2/3", 0.25], ["Ir", "6h", 0.8317, 0.6634, 0.25]], "relaxed_in": "r²SCAN", "starting_structure": "a calculated one from the Materials Project"}, "ground_state": {"method": "r²SCAN", "program": "dft", "energy_above_hull_meV_per_atom": 54, "magnetic_order": "antiferromagnetic"}, "notes_on_the_results": {"notes": ["The parameters are for atoms at rest. Velocities are for the γ ray of 73 keV. The splitting has the sign of eQVzz, for the ground level's tabulated quadrupole moment Q of +751 mb (Stone, IAEA, INDC(NDS)-0833, 2021).", "At Ir the calculation gives a contact hyperfine field of size 15.5 to 51.4 T.", "By Löwdin's projections in the DFT code, Ir's d orbitals hold 7.93 electrons, and dxy + dx²−y² − (dxz + dyz)/2 − dz² is −0.11, with z along the axis of Vzz. These counts move charge from anions to cations, so they compare only between sites with like neighbours, and to about 0.03 electron. A positive imbalance makes Vzz more positive, but uneven p orbitals, which aren't counted, often outweigh it.", "The isomer shift is against Ir metal, from the density at the nucleus by a straight line that is fitted to the measured shifts of 7 sites. So few sites make the known error itself unsure, and five of them are complex ions, which we calculated in salts of our own choice.", "The remaining notes are on the crystal's structure and ground state.", "Another structure of this formula, one built by analogy with a form of FeIr₃, in space group I4/mmm, lies 38 meV per atom below the crystal.", "In its magnetic order, a distortion shifts atoms by up to 0.03 Å, which is averaged out in the structure that is given."]}, "run_times": {"this_property": ["r²SCAN single point with electric field gradients (32 atoms, 240 k-points, spin-polarised): 4.2 min on 16 vCPUs (Intel Xeon).", "r²SCAN single point with electric field gradients on a coarser k-mesh as a check (32 atoms, 126 k-points, spin-polarised): 53 s on 16 vCPUs (Intel Xeon).", "r²SCAN single point (32 atoms, 432 k-points, spin-polarised): 6.3 min on 16 vCPUs (AMD EPYC).", "Together these used 3.0 vCPU-hours."]}}